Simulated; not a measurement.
{"formula": "CdSnP2", "space_group": "I-42d", "property": "a calculation that gave no result", "of": "the electronic and static permittivities, Born charges and optical vibrations at Γ", "method": {"name": "the dielectric response, starting from the crystal as relaxed in B3LYP", "program": "our DFT code", "in_general": "Perturbation theory gives the electronic permittivity and Born charges, without dispersion corrections. Where it can't take the ground state's functional, the crystal is relaxed in another. Harmonic vibrations give the ions' part. Against measurements, r²SCAN's electronic permittivity was typically 5% off (HSE06's 2%), at worst 31% high or 66% low, and the top frequency 3%. Across 120 crystals, r²SCAN's static permittivity was typically 4% off below 20, and 21% above. Our DFT code gives the electrons' response and force constants. A repeat uses VASP. Our own scripts take slopes where VASP gives only forces or Berry phases, impose symmetry and sum rules, find the modes, and apply Gonze and Lee's formulas."}, "notes": ["Its times may leave out other runs that it had begun."], "structure": {"cell": {"a": 6.022, "c": 11.783}, "sites": [["Cd", "4a", 0, 0, 0], ["Sn", "4b", 0, 0, 0.5], ["P", "8d", 0.2594, 0.25, 0.125]], "relaxed_in": "B3LYP", "starting_structure": "a calculated one from the Materials Project"}, "notes_on_the_results": {"notes": ["It was stopped before it finished."]}, "run_times": {"this_calculation": ["Our DFT code, B3LYP DFPT Γ-point phonons with their ground state (8 atoms, 32 k-points): 8.4 min on 16 vCPUs (AMD EPYC).", "Our DFT code, r²SCAN DFPT Γ-point phonons with their ground state (8 atoms, 32 k-points): 1.8 min on 4 vCPUs (AMD EPYC).", "Our DFT code, r²SCAN DFPT Γ-point phonons with their ground state (8 atoms, 200 k-points): 2.1 min on 16 vCPUs (AMD EPYC).", "Our DFT code, B3LYP single point (8 atoms, 36 k-points): 28 s on 16 vCPUs (AMD EPYC).", "Our DFT code, B3LYP DFPT permittivity and Born charges with their ground state (8 atoms, 36 k-points): 5.4 min on 16 vCPUs (AMD EPYC).", "Our DFT code, B3LYP DFPT permittivity and Born charges with their ground state, unfinished (8 atoms, 147 k-points): 5.0 h on 16 vCPUs (AMD EPYC).", "Together these used 84 vCPU-hours."]}}